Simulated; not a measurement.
{"formula": "ScCr3O9", "space_group": "Cc", "property": "relaxed structure and formation energy", "method": {"name": "r²SCAN+U (U = 1 eV on Cr)", "program": "dft", "known_error": "On oxides and halides with a U in our tests, it missed measured formation enthalpies by 0.03 eV per atom and volumes by 1% on average. Its competing phases and elements may have used any of our builds. Put on one zero, their energies agreed within 0.13 meV per atom in nine of ten, but about one magnetic run in fifty ended in another state."}, "notes": ["A learned potential took the relaxation's first steps, and DFT finished it. No distortion of lower symmetry was looked for, except any that an order of spins or orbitals brings, so the crystal may be unstable against one.", "The hull is built from a list of measured and predicted phases of these elements, in the same method. Most of those were relaxed by a learned potential and then loosely by DFT, which in a few left the potential's cell as it was.", "The energies of the metals with a U, and of O₂, F₂ and Cl₂, each have a shift that is fitted to measured formation enthalpies.", "A label such as Cr1 counts that element's sites, in the structure's order.", "The formation energy is relative to hcp Sc (ferromagnetic in r²SCAN, unlike the real metal; the moments lower that metal by about 40 meV per Sc atom), Cr's fitted energy and O₂'s fitted energy.", "Our list of phases has no other structure of this formula, so none was compared.", "r²SCAN+U can choose the wrong magnetic order, or give one to a crystal that really has none."], "caution": "Some of these results are doubtful; see the notes after them.", "values": {"formation_energy_eV_per_atom": -2.099, "energy_above_hull_meV_per_atom": 129, "band_gap_eV": 0.73, "gap_is_direct": false, "least_direct_gap_eV": 0.77, "density_g_per_cm3": 2.75, "volume_Å3_per_atom": 16.0, "magnetic_order": "antiferromagnetic", "kind_of_order_is_decided_in_this_method": false, "net_moment_μB_per_formula_unit": 0.0, "dimensions_of_bonding": 3, "is_polar": true, "nearest_neighbours_Å": {"Cr–O": 1.63, "Sc–O": 2.07}, "neighbours": {"Sc": "6 O at 2.07 to 2.13 Å [ScO₆ octahedron, angles 86 to 94°]", "Cr1, Cr2 and Cr3": "4 O at 1.63 to 1.76 Å [CrO₄ tetrahedron, angles 100 to 117°]", "O1, O2, O3, O7, O8 and O9": "1 Cr at 1.63 to 1.65 Å and 1 Sc at 2.07 to 2.13 Å (Cr–O–Sc 138 to 153°)", "O4, O5 and O6": "2 Cr at 1.73 to 1.76 Å (142 to 159° apart)"}, "shortest_distances_of_other_pairs_Å": {"Cr–Cr": 3.3, "Sc–Cr": 3.5}, "lowest_mixture_of_other_formulas": [{"formula": "Sc2Cr3O12", "space_group": "R32", "share_of_atoms": 0.654, "formation_energy_eV_per_atom": -2.308, "structure_is_from": "our own calculations"}, {"formula": "CrO2", "space_group": "P4_2/mnm", "share_of_atoms": 0.346, "formation_energy_eV_per_atom": -2.077, "structure_is_from": "the Materials Project"}], "energy_above_that_mixture_meV_per_atom": 129}, "structure": {"cell": {"a": 14.188, "b": 7.059, "c": 10.241, "beta": 125.8}, "sites": [["Sc", "4a", 0, 0.2409, 0], ["Cr", "4a", 0.1344, 0.413, 0.8238], ["Cr", "4a", 0.2569, 0.0425, 0.7601], ["Cr", "4a", 0.364, 0.4008, 0.679], ["O", "4a", 0.0284, 0.3427, 0.8342], ["O", "4a", 0.0975, 0.4546, 0.1687], ["O", "4a", 0.1441, 0.0636, 0.1027], ["O", "4a", 0.232, 0.4622, 0.4986], ["O", "4a", 0.2108, 0.2138, 0.833], ["O", "4a", 0.3322, 0.1685, 0.7034], ["O", "4a", 0.3514, 0.0993, 0.4076], ["O", "4a", 0.3888, 0.468, 0.3267], ["O", "4a", 0.4676, 0.3928, 0.6539]], "relaxed_in": "r²SCAN+U (U = 1 eV on Cr)", "before_relaxation": {"source": "a calculated one from the Alexandria database", "space_group": "Cc", "cell": {"a": 14.497, "b": 7.123, "c": 10.492, "beta": 126.16}, "sites": [["Sc", "4a", 0, 0.238, 0], ["Cr", "4a", 0.136, 0.4183, 0.828], ["Cr", "4a", 0.2592, 0.0486, 0.767], ["Cr", "4a", 0.3605, 0.401, 0.6736], ["O", "4a", 0.0354, 0.3306, 0.8429], ["O", "4a", 0.0927, 0.4499, 0.169], ["O", "4a", 0.1412, 0.0496, 0.1116], ["O", "4a", 0.2202, 0.4345, 0.4944], ["O", "4a", 0.2252, 0.2314, 0.8497], ["O", "4a", 0.3374, 0.1665, 0.7105], ["O", "4a", 0.3535, 0.098, 0.4099], ["O", "4a", 0.3871, 0.4582, 0.318], ["O", "4a", 0.458, 0.3999, 0.6373]]}}, "notes_on_the_results": {"notes": ["Through its 6 O, Sc shares corners with 6 Cr. Through its 4 O, each Cr shares corners with 2 Sc and 2 Cr (Cr–O–Cr 142 to 159°).", "The magnetic order is undecided, since the lowest states are too close to rank with confidence.", "The gap depends on the order: in r²SCAN+U and on the same k-points, another state, with a net moment of 3.0 μB per formula unit, has a gap that is 0.22 eV narrower.", "Occupations of the d shells' natural orbitals, out of 1 for each spin, with U = 1 eV on Cr: Cr1, majority 0.90, 0.51, 0.42, 0.41, 0.35 and minority 0.38, 0.37, 0.35, 0.33, 0.26; Cr2, majority 0.88, 0.54, 0.45, 0.41, 0.36 and minority 0.38, 0.37, 0.33, 0.32, 0.24; Cr3, majority 0.91, 0.47, 0.42 × 2, 0.36 and minority 0.39, 0.38, 0.34, 0.33, 0.26.", "The electrons with a U may settle in several states, and this is the lowest that a search found in this cell.", "The band gap is indirect, from the zone-boundary point k = (0.5, 0.5, 0) to the zone-boundary point k = (1, 0, −0.5). The least direct gap lies at a point near k = (0.92, 0.14, −0.31). Here k is in the reciprocal axes of the conventional cell.", "In our tests on oxides of tetravalent or pentavalent Cr, so narrow a gap in r²SCAN with a U was typically a quarter of HSE06's. So it may be several times too narrow, though the only one that we could set against measurement was too wide."]}, "run_times": {"relaxation_and_ground_state": ["The learned potential PET-OMat, first guess at the structure, which DFT may not use (26 atoms): 15 s on 4 vCPUs (AMD EPYC).", "r²SCAN+U single point, 43 runs (spin-polarised): from 11 s (26 atoms, 16 k-points, light settings) to 94 s (52 atoms, 54 k-points) on 16 vCPUs (AMD EPYC), summing to 21 min.", "r²SCAN+U single point (26 atoms, 36 k-points, light settings): 22 s on 4 vCPUs (AMD EPYC).", "r²SCAN+U search for the lowest filling of the orbitals, 2 runs (26 atoms, 2×2×2 k-mesh, spin-polarised, light settings): 32 s to 2.5 min each on 4 vCPUs (AMD EPYC).", "r²SCAN+U relaxation, 4 runs (spin-polarised): from 56 s (26 atoms, 48 k-points, 7 steps) to 92 s (52 atoms, 24 k-points, 8 steps) on 16 vCPUs (AMD EPYC), summing to 4.7 min.", "r²SCAN+U single point with band energies, 2 runs (26 atoms, 108 k-points, spin-polarised): 88 s (bands at 77 k-points) and 2.5 min (bands at 185 k-points) on 16 vCPUs (AMD EPYC).", "Together these used 8.2 vCPU-hours."]}}